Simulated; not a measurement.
{"formula": "Tl2HgNpBr8", "space_group": "P2/m", "property": "Mössbauer parameters", "of": {"nucleus": "237Np"}, "method": {"name": "r²SCAN", "program": "dft", "known_error": "In our tests its isomer shifts missed 6 measured ones by 6 mm/s on average, of a range of 92."}, "notes": ["The parameters are for atoms at rest. They are calculated with harder PAW data than usual. Velocities are for the γ ray of 59.54 keV. They are calculated without the U, on the structure and in the magnetic order that r²SCAN+U gave. The coupling is eQVzz, for the ground level's tabulated quadrupole moment Q of +3886 mb (Stone, IAEA, INDC(NDS)-0833, 2021).", "The isomer shift is against NpAl₂, from the density at the nucleus by a straight line that is fitted to the measured shifts of 6 sites. So few sites, of which only one is in a metal, make the known error itself unsure. The one of Np(VI) was missed by 16 mm/s when it was left out of the fit. We haven't compared this nucleus's calculated couplings with measured ones.", "Spin–orbit coupling is left out, which can move the gradients at and beside Tl, Hg and Np. In our tests it moved some heavy elements' by next to nothing, and Bi's in Bi₂Se₃ by over half.", "The gradients are those of the magnetic state, whose order, uneven filling of the orbitals or slight distortion can give a site a gradient or an asymmetry that the structure's symmetry forbids.", "The remaining notes are on the crystal's structure and ground state.", "The ground state's moments on neptunium are the spins alone, without the orbital moments that spin–orbit coupling brings. The real moments on neptunium, and their order, may be quite different, or they may vanish.", "r²SCAN+U can choose the wrong magnetic order, or give one to a crystal that really has none."], "caution": "The crystal's structure or ground state is in some doubt; see the notes after the results.", "structure": {"cell": {"a": 6.965, "b": 9.418, "c": 7.095, "beta": 94.05}, "sites": [["Tl", "2i", 0, 0.2483, 0], ["Hg", "1g", 0.5, 0, 0.5], ["Np", "1h", 0.5, 0.5, 0.5], ["Br", "2m", 0.3068, 0, 0.1962], ["Br", "2n", 0.2766, 0.5, 0.1579], ["Br", "4o", 0.2688, 0.2878, 0.6332]], "relaxed_in": "r²SCAN+U (U = 1 eV on Np)", "starting_structure": "a calculated one from the Alexandria database"}, "values": {"sites": {"Np": {"isomer_shift_mm_per_s": -1, "quadrupole_coupling_mm_per_s": null}}}, "ground_state": {"method": "r²SCAN+U", "program": "dft", "energy_above_hull_meV_per_atom": 45, "magnetic_order": "ferromagnetic", "kind_of_order_is_decided_in_this_method": false}, "notes_on_the_results": {"notes": ["At Np the calculation gives a quadrupole coupling eQVzz of −8.35 mm/s, from Vzz = −4.27 along b and η = 0.44, with Vzz in 10²¹ V/m².", "No quadrupole coupling is given as a value, since the f shell may be partly filled, and this calculation can't be relied on for which of its orbitals are filled.", "No hyperfine field is given, since at Np it usually comes mostly from the 5f electrons' orbital moment, which needs spin–orbit coupling.", "The remaining notes are on the crystal's structure and ground state.", "The magnetic order is undecided, since the lowest states are too close to rank with confidence.", "The electrons with a U may settle in several states, and this is the lowest that a search found in this cell."]}, "run_times": {"this_property": ["r²SCAN single point (12 atoms, 24 k-points, spin-polarised): 90 s on 4 vCPUs (Intel Xeon).", "r²SCAN single point (12 atoms, 84 k-points, spin-polarised): 51 s on 16 vCPUs (Intel Xeon).", "r²SCAN single point with electric field gradients (12 atoms, 84 k-points, spin-polarised, 800 eV cutoff): 94 s on 16 vCPUs (Intel Xeon).", "Together these used 45 vCPU-minutes."]}}